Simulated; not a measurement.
{"material": "amorphous SiO₂/largely crystalline HfO₂ with an oxide layer of 50% Tc and 50% Y, at 3.6×10¹⁴ cations/cm²", "family": "thinner and thicker dipole layers between amorphous silica and largely crystalline hafnia", "design": {"dopant": "Tc", "codopant": "Y", "share": 50, "cations": 4}, "added_cations_1e14_per_cm2": {"Tc": 1.81, "Y": 1.81}, "method": "Learned potentials made this structure. NEP89 quenched the two films, and PET-MAD relaxed them, and then, with every mass set to 25 u, melted the middle of the stack at 5000 K, held it at 3200 K for 4.5 ps, cooled it to 1400 K in 9 ps and then to 100 K, and relaxed it. r²SCAN at 500 eV (PAW, Γ point, dipole correction) then relaxed it for up to 12 steps, towards 0.12 eV/Å. Atoms tagged 0 stayed where the potentials put them, and those tagged 2 moved as one body. The undoped stacks' and crystalline oxides' values were calculated beforehand in the DFT code, with the same PAW files. A threshold shift is the vacuum step of a blank, which is the same stack with a layer of HfO₂, less this stack's. In trials with Tc alone, at eight cations a cell, no chain of bonds joined the silica to the hafnia in 8 of 11 cells. The shift of such a cell is that of two separate faces with the oxide between them, and not of a bonded gate stack. The blank's layer has as many cations as this one. What HSE06 adds to the blank is taken from a blank with eight. No cell was tested for whether bonds still join the silica to the hafnia.", "check_against_measurements": "At this dose the method failed its check. With La, Al and Y, mean shifts from the blank were 0.165 V off, where predicting no shift gives 0.166, though the three came out in the measured order. From the stack with no layer, which wasn't the check's zero, they were 0.05 V off. The measured values were interpolated or scaled from other doses, and the other elements and quantities are unchecked at this one. No measured shift was compared for Tc. Measured with Y alone, in other stacks: −0.14 V for 0.1 nm of its oxide, and −0.22 V for 0.7 nm (Zheng et al., IEEE Transactions on Electron Devices, 2022).", "limits": "There is no silicon channel, gate metal or fixed charge, and the layer was put at the interface by hand. The potentials have no explicit long-range electrostatics. PET-MAD's energies favour large dipoles more than r²SCAN's do, so it probably exaggerates differences between layers. The slab's free faces can set its gap. The melt's height is fixed by an assumed volume for each oxide, which the added thickness mostly repeats.", "note": "This is one small glass. Its step scatters from glass to glass by 0.6 to 1.2 V, depending on the layer, so only the mean of many is a prediction. A state's shares are as the DFT code divides it among the atoms, and another division would give other shares.", "zero_of_the_shifts": "The blank only adds HfO₂ to HfO₂, which should shift nothing, yet its vacuum step lies 0.21 ± 0.05 V from that of the stack with no layer, for an unknown cause. So the zero of these shifts is unsure by about that much, and those from the blank were mostly more negative than the measured ones.", "threshold_shift_of_all_cells_V": {"mean": -0.266, "standard_error": 0.083, "cells": 114, "mean_from_the_stack_with_no_layer": -0.044}, "r2SCAN": {"vacuum_step_hafnia_less_silica_eV": -0.592, "slab_gap_eV": 0.975, "highest_filled_state_shares": {"O": 0.95, "Si": 0.0, "Hf": 0.05, "Tc": 0.0, "Y": 0.0}, "lowest_empty_state_shares": {"O": 0.49, "Si": 0.0, "Hf": 0.01, "Tc": 0.48, "Y": 0.01}, "threshold_shift_V": -0.737, "largest_force_left_eV_per_angstrom": 0.058, "dopants": {"Tc": {"effective_coordination_number": 4.13, "oxygen_bond_angstrom": 1.75, "share_of_its_oxygens_on_Si": 0.22, "share_of_its_oxygens_on_Hf": 0.56}, "Y": {"effective_coordination_number": 4.16, "oxygen_bond_angstrom": 2.19, "share_of_its_oxygens_on_Si": 0.57, "share_of_its_oxygens_on_Hf": 0.43}}, "Si_O_Si_bridges": 45, "oxygens_on_one_Si": 6, "O_O_bonds": 0}, "structure_from_the_learned_potentials": {"cell_angstrom": [10.5, 10.5, 29.0], "elements": "O Si O O Si O O O Si O O O Si Si O O Si O O Si Si Si O O O O O O O Si Si O O Si O Si Si O Si O O O O O O O Si O O Si O Si O Si O Si O O O Si O O O Si O O Si Si O O O O O O Hf O O Hf O Hf O Hf O O Hf O O O O O O Hf O O Hf Hf O O Hf O Hf O O O O O O Hf Hf Hf O Hf O Hf Hf O Hf O O O O Hf O O O Hf Hf O O Hf O O O Hf O O Hf O O O Hf O O O O Tc O O O O O O Tc Y Y O O O", "tags": "11101001111001111000000001101101110011010000100011111010011010010000101122212222121121212211212111112211211111222112112211221221122212111222122111111111111111", "positions_angstrom": [[0.398, 8.21, 12.581], [9.642, 9.225, 12.376], [5.968, 6.144, 9.38], [5.727, 4.44, 7.554], [4.45, 8.358, 11.831], [9.86, 3.636, 6.155], [4.069, 10.345, 7.893], [7.492, 7.869, 10.566], [0.345, 3.585, 11.24], [6.816, 3.733, 9.828], [3.058, 7.778, 12.467], [3.89, 1.062, 5.551], [5.192, 7.603, 6.339], [6.987, 1.976, 12.865], [1.09, 4.552, 10.156], [3.26, 5.724, 9.336], [1.65, 5.908, 9.469], [2.062, 2.992, 5.903], [9.553, 6.292, 6.313], [6.739, 4.906, 8.712], [4.602, 10.347, 6.348], [10.162, 10.208, 6.78], [0.714, 2.523, 8.091], [4.682, 3.587, 5.466], [3.867, 2.398, 7.809], [8.323, 8.411, 12.978], [2.565, 0.98, 12.844], [0.279, 1.008, 5.983], [8.66, 1.962, 9.16], [8.512, 8.676, 9.62], [3.622, 2.554, 6.19], [1.36, 7.143, 10.461], [5.393, 2.031, 13.457], [7.264, 7.49, 12.109], [6.201, 0.14, 6.516], [4.479, 6.776, 9.182], [1.703, 8.171, 11.636], [0.332, 2.04, 10.58], [4.22, 1.172, 8.835], [0.855, 3.378, 12.733], [7.399, 4.626, 5.578], [4.439, 8.884, 5.641], [8.222, 4.952, 8.026], [5.248, 6.187, 5.544], [5.837, 1.389, 9.166], [1.017, 6.368, 8.02], [5.783, 4.693, 5.962], [9.318, 7.638, 8.648], [7.424, 5.893, 12.209], [8.424, 4.707, 12.616], [3.344, 1.189, 10.18], [3.058, 0.277, 11.511], [9.942, 10.495, 13.335], [8.778, 4.847, 6.479], [4.45, 9.974, 11.852], [7.301, 9.563, 7.018], [8.658, 9.953, 6.239], [9.34, 4.245, 11.376], [1.959, 9.657, 11.02], [10.303, 7.266, 7.404], [7.179, 1.621, 11.331], [10.142, 0.188, 8.335], [4.367, 7.405, 7.709], [7.156, 2.14, 9.784], [7.586, 9.566, 8.621], [0.325, 8.695, 6.75], [10.347, 1.604, 9.102], [0.586, 2.57, 6.475], [7.615, 3.427, 13.202], [6.732, 8.081, 6.616], [9.399, 9.486, 10.762], [4.402, 7.944, 10.272], [8.833, 9.425, 21.519], [5.334, 6.703, 21.718], [1.835, 8.177, 23.104], [5.288, 7.724, 17.814], [3.576, 1.781, 23.528], [0.081, 0.34, 21.998], [5.327, 4.173, 21.522], [0.081, 5.589, 22.005], [9.546, 3.502, 15.609], [5.336, 8.176, 23.109], [5.343, 2.483, 17.937], [0.014, 0.058, 19.693], [7.082, 0.339, 22.005], [3.579, 8.032, 19.701], [7.08, 1.778, 23.533], [5.276, 10.498, 17.948], [0.084, 9.472, 23.471], [1.832, 6.702, 21.716], [8.817, 2.275, 17.952], [8.895, 3.799, 19.394], [1.83, 1.453, 21.712], [9.193, 4.978, 17.762], [8.828, 2.925, 23.109], [1.828, 9.178, 19.367], [3.572, 0.079, 19.876], [1.875, 7.74, 17.853], [7.023, 1.306, 18.287], [7.146, 5.325, 19.741], [1.828, 2.924, 23.105], [7.087, 9.472, 23.481], [3.594, 5.321, 19.904], [10.482, 6.267, 16.016], [3.583, 7.032, 23.528], [5.273, 9.8, 14.695], [3.573, 2.783, 19.668], [5.335, 3.906, 19.396], [0.217, 1.315, 18.003], [3.568, 6.561, 18.3], [0.08, 1.778, 23.529], [3.582, 5.589, 22.003], [8.833, 6.703, 21.717], [3.6, 1.322, 18.216], [1.849, 3.884, 19.382], [8.831, 1.456, 21.716], [0.177, 6.548, 18.233], [1.91, 5.273, 17.94], [3.586, 9.475, 23.48], [0.085, 7.03, 23.532], [0.089, 5.314, 19.876], [8.807, 9.092, 19.331], [5.339, 9.423, 21.523], [5.332, 1.452, 21.719], [7.09, 2.802, 19.71], [8.835, 8.176, 23.106], [7.081, 5.588, 22.006], [0.086, 8.045, 19.631], [9.218, 5.392, 13.873], [3.581, 0.339, 22.002], [7.071, 4.221, 23.483], [1.838, 9.424, 21.518], [8.815, 7.533, 17.888], [5.328, 2.927, 23.108], [7.105, 0.04, 19.872], [7.041, 8.024, 19.603], [5.308, 9.145, 19.396], [8.822, 4.175, 21.525], [7.086, 7.029, 23.534], [1.828, 4.174, 21.522], [6.962, 6.565, 18.135], [0.074, 4.221, 23.479], [3.577, 4.224, 23.48], [0.01, 0.968, 15.918], [1.884, 2.5, 17.781], [5.46, 0.934, 14.948], [5.758, 7.811, 12.587], [6.776, 1.205, 16.11], [1.929, 0.012, 17.881], [7.548, 5.729, 16.043], [7.445, 0.783, 13.829], [5.24, 5.262, 17.908], [9.179, 5.151, 15.717], [0.904, 1.614, 13.919], [8.752, 10.454, 15.413], [8.565, 10.241, 17.65], [4.055, 1.455, 15.813], [0.144, 2.765, 19.586]]}, "structure_after_r2SCAN": {"cell_angstrom": [10.5, 10.5, 29.0], "elements": "O Si O O Si O O O Si O O O Si Si O O Si O O Si Si Si O O O O O O O Si Si O O Si O Si Si O Si O O O O O O O Si O O Si O Si O Si O Si O O O Si O O O Si O O Si Si O O O O O O Hf O O Hf O Hf O Hf O O Hf O O O O O O Hf O O Hf Hf O O Hf O Hf O O O O O O Hf Hf Hf O Hf O Hf Hf O Hf O O O O Hf O O O Hf Hf O O Hf O O O Hf O O Hf O O O Hf O O O O Tc O O O O O O Tc Y Y O O O", "tags": "11101001111001111000000001101101110011010000100011111010011010010000101122212222121121212211212111112211211111222112112211221221122212111222122111111111111111", "positions_angstrom": [[0.399, 8.173, 12.567], [9.657, 9.2, 12.347], [5.968, 6.142, 9.379], [5.727, 4.44, 7.554], [4.459, 8.355, 11.828], [9.86, 3.636, 6.155], [4.069, 10.345, 7.893], [7.488, 7.867, 10.555], [0.34, 3.599, 11.196], [6.815, 3.724, 9.819], [3.07, 7.78, 12.473], [3.89, 1.062, 5.551], [5.192, 7.603, 6.339], [7.041, 1.949, 12.781], [1.116, 4.544, 10.125], [3.271, 5.716, 9.326], [1.665, 5.909, 9.457], [2.062, 2.992, 5.903], [9.553, 6.292, 6.313], [6.739, 4.906, 8.712], [4.602, 10.347, 6.348], [10.162, 10.208, 6.78], [0.714, 2.523, 8.091], [4.682, 3.587, 5.466], [3.867, 2.398, 7.809], [8.34, 8.395, 12.96], [2.599, 1.02, 12.812], [0.279, 1.008, 5.983], [8.668, 1.981, 9.103], [8.51, 8.672, 9.612], [3.622, 2.554, 6.19], [1.386, 7.138, 10.455], [5.45, 1.983, 13.365], [7.269, 7.485, 12.096], [6.201, 0.14, 6.516], [4.479, 6.776, 9.182], [1.715, 8.16, 11.639], [0.321, 2.038, 10.58], [4.22, 1.172, 8.835], [0.819, 3.425, 12.699], [7.399, 4.626, 5.578], [4.439, 8.884, 5.641], [8.222, 4.952, 8.026], [5.248, 6.187, 5.544], [5.836, 1.39, 9.144], [1.017, 6.368, 8.02], [5.783, 4.693, 5.962], [9.318, 7.638, 8.648], [7.418, 5.887, 12.192], [8.439, 4.699, 12.531], [3.34, 1.184, 10.171], [3.069, 0.275, 11.5], [9.981, 10.483, 13.27], [8.778, 4.847, 6.479], [4.456, 9.97, 11.843], [7.301, 9.563, 7.018], [8.658, 9.953, 6.239], [9.337, 4.267, 11.27], [1.962, 9.653, 11.036], [10.303, 7.266, 7.404], [7.239, 1.567, 11.259], [10.142, 0.188, 8.335], [4.367, 7.405, 7.709], [7.168, 2.135, 9.735], [7.586, 9.566, 8.621], [0.325, 8.695, 6.75], [10.347, 1.604, 9.102], [0.586, 2.57, 6.475], [7.651, 3.406, 13.107], [6.732, 8.081, 6.616], [9.415, 9.468, 10.74], [4.4, 7.942, 10.27], [8.96, 9.349, 21.373], [5.461, 6.626, 21.573], [1.962, 8.1, 22.958], [5.431, 7.676, 17.668], [3.703, 1.705, 23.382], [0.207, 0.264, 21.852], [5.454, 4.097, 21.376], [0.208, 5.513, 21.859], [9.424, 3.436, 15.473], [5.463, 8.1, 22.963], [5.458, 2.44, 17.81], [0.12, -0.011, 19.539], [7.209, 0.262, 21.86], [3.705, 7.96, 19.54], [7.206, 1.702, 23.387], [5.405, 10.449, 17.808], [0.211, 9.396, 23.326], [1.959, 6.626, 21.57], [8.93, 2.234, 17.821], [8.999, 3.735, 19.271], [1.957, 1.376, 21.566], [9.208, 4.953, 17.614], [8.955, 2.849, 22.963], [1.955, 9.11, 19.223], [3.698, -0.003, 19.726], [1.99, 7.689, 17.703], [7.135, 1.257, 18.186], [7.277, 5.251, 19.602], [1.955, 2.848, 22.96], [7.214, 9.396, 23.336], [3.724, 5.256, 19.74], [10.638, 6.086, 15.886], [3.71, 6.956, 23.382], [5.385, 9.785, 14.614], [3.695, 2.719, 19.546], [5.456, 3.859, 19.263], [0.354, 1.282, 17.898], [3.703, 6.507, 18.143], [0.207, 1.701, 23.383], [3.708, 5.513, 21.857], [8.96, 6.626, 21.572], [3.72, 1.272, 18.106], [1.976, 3.836, 19.245], [8.958, 1.379, 21.57], [0.304, 6.5, 18.092], [2.032, 5.221, 17.797], [3.713, 9.398, 23.334], [0.212, 6.954, 23.387], [0.196, 5.244, 19.708], [8.933, 9.032, 19.2], [5.466, 9.347, 21.377], [5.459, 1.375, 21.573], [7.204, 2.73, 19.599], [8.962, 8.1, 22.96], [7.208, 5.512, 21.861], [0.216, 7.974, 19.494], [9.288, 5.361, 13.764], [3.708, 0.262, 21.856], [7.198, 4.144, 23.337], [1.965, 9.347, 21.373], [8.959, 7.505, 17.731], [5.455, 2.85, 22.962], [7.229, -0.038, 19.733], [7.176, 7.949, 19.463], [5.437, 9.077, 19.25], [8.949, 4.099, 21.379], [7.212, 6.952, 23.388], [1.955, 4.097, 21.376], [7.102, 6.509, 18.007], [0.2, 4.144, 23.333], [3.704, 4.147, 23.334], [0.084, 0.964, 15.817], [2.016, 2.461, 17.643], [5.541, 0.92, 14.875], [5.766, 7.804, 12.577], [6.864, 1.226, 15.995], [2.046, -0.031, 17.75], [7.615, 5.759, 15.869], [7.502, 0.764, 13.746], [5.391, 5.214, 17.769], [9.227, 5.116, 15.609], [0.908, 1.636, 13.849], [8.827, 10.435, 15.347], [8.626, 10.19, 17.513], [4.133, 1.406, 15.713], [0.267, 2.708, 19.446]]}, "run_times": ["melt and quench of 2 cells with the learned potential PET-MAD, 64 runs (158 atoms): 2,080 to 5,128 s each on 4 vCPUs (AMD EPYC, Intel Xeon).", "r²SCAN relaxation, 128 runs (158 atoms): 125 to 677 s each on 16 vCPUs (AMD EPYC, Intel Xeon).", "HSE06 single point, 3 runs (158 atoms): 720 to 1,061 s each on 16 vCPUs (AMD EPYC)."]}